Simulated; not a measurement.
{"series": "A metal's adatom takes a ligand from the terrace and desorbs (the metal and its face: Pt on Pt(111); the element that it takes: Br; the atoms of that element that it already has: 1; its other ligands, which are O atoms: 0)", "what_changes": "the atoms of that element on the cell's terrace", "about": "These values are gathered from the members' own records, and the series may have further members that aren't given here. A pair of members is compared in the methods that have both. The methods disagree on it if two put it in opposite orders, each by more than any stated margin, and it's otherwise too close to tell if one is within that margin. Signs are counted likewise. A percentage is null where the mean size is within the margin. Agreement between methods doesn't show that they're right.", "quantities": [{"quantity": "the barrier to the ligand's uptake, from the lowest earlier minimum, in eV", "methods_and_checks": ["Plane-wave PAW DFT on slabs in the DFT code, with no zero-point terms. A learned potential proposed the structures, r²SCAN+rVV10 converged them, and any other method is a single point on those. This sort of step hasn't been checked against measurements. In a related check of 14 measured bonds of H, O, Cl and I atoms to metals, r²SCAN+rVV10 overbound by a mean 12% (28% in the four with a halogen), where RPBE erred by 5%. RPBE has no dispersion term, so can put a state that dispersion binds, as it does a large adsorbed molecule, far too high. The methods' agreement is therefore also counted without it. Each member's path starts from just one arrangement. So a difference of several tenths of an eV, or as much as a barrier itself, may only reflect the side from which the ligand comes, or a missed path."], "members": [{"member": "1", "note": "Its own record lists a doubt. The barrier counts from before a move of 2.1 Å to the path's start, whose own saddle wasn't located. ", "r²SCAN+rVV10": 0.23, "rev-vdW-DF2": 0.14, "RPBE": 0.12}, {"member": "4", "note": "Its own record lists a doubt. Its saddle is very loose, or another motion's. The barrier's saddle is that of the approach across the terrace, with the new bond's atoms still 4.3 Å apart. Its path ends 0.22 eV above the lowest adsorbed product found. The new bond forms over another saddle than the barrier's, which r²SCAN+rVV10 puts at +0.06 eV from the surface before the step.", "r²SCAN+rVV10": 0.07, "rev-vdW-DF2": 0.05, "RPBE": 0.13}], "agreement": {"margin": 0.03, "all methods but RPBE": {"on_each_member's_sign": {"agree": 2, "disagree": 0}, "on_each_pair's_order": {"agree": 1, "disagree": 0}}, "all methods": {"on_each_member's_sign": {"agree": 2, "disagree": 0}, "on_each_pair's_order": {"agree": 0, "disagree": 0, "too_close_to_tell": 1}}, "rev-vdW-DF2 against r²SCAN+rVV10": {"on_each_member's_sign": {"agree": 2, "disagree": 0}, "on_each_pair's_order": {"agree": 1, "disagree": 0}, "mean_difference": -0.055, "mean_absolute_difference_as_percent_of_the_mean_size": 36.7, "mean_absolute_difference_in_changes_between_members_as_percent_of_their_mean_size": 43.7}, "RPBE against r²SCAN+rVV10": {"on_each_member's_sign": {"agree": 2, "disagree": 0}, "on_each_pair's_order": {"agree": 0, "disagree": 0, "too_close_to_tell": 1}, "mean_difference": -0.025, "mean_absolute_difference_as_percent_of_the_mean_size": 56.7, "mean_absolute_difference_in_changes_between_members_as_percent_of_their_mean_size": 106.2}}}, {"quantity": "the reaction energy of the ligand's uptake, to the lowest adsorbed product found, in eV", "methods_and_checks": ["Plane-wave PAW DFT on slabs in the DFT code, with no zero-point terms. A learned potential proposed the structures, r²SCAN+rVV10 converged them, and any other method is a single point on those. This sort of step hasn't been checked against measurements. In a related check of 14 measured bonds of H, O, Cl and I atoms to metals, r²SCAN+rVV10 overbound by a mean 12% (28% in the four with a halogen), where RPBE erred by 5%. RPBE has no dispersion term, so can put a state that dispersion binds, as it does a large adsorbed molecule, far too high. The methods' agreement is therefore also counted without it."], "members": [{"member": "1", "note": "Its own record lists a doubt.", "r²SCAN+rVV10": -0.1, "rev-vdW-DF2": -0.2, "RPBE": -0.29}, {"member": "4", "note": "Its own record lists a doubt.", "r²SCAN+rVV10": -0.55, "rev-vdW-DF2": -0.52, "RPBE": -0.44}], "agreement": {"margin": 0.03, "all methods but RPBE": {"on_each_member's_sign": {"agree": 2, "disagree": 0}, "on_each_pair's_order": {"agree": 1, "disagree": 0}}, "all methods": {"on_each_member's_sign": {"agree": 2, "disagree": 0}, "on_each_pair's_order": {"agree": 1, "disagree": 0}}, "rev-vdW-DF2 against r²SCAN+rVV10": {"on_each_member's_sign": {"agree": 2, "disagree": 0}, "on_each_pair's_order": {"agree": 1, "disagree": 0}, "mean_difference": -0.035, "mean_absolute_difference_as_percent_of_the_mean_size": 20.0, "mean_absolute_difference_in_changes_between_members_as_percent_of_their_mean_size": 28.9}, "RPBE against r²SCAN+rVV10": {"on_each_member's_sign": {"agree": 2, "disagree": 0}, "on_each_pair's_order": {"agree": 1, "disagree": 0}, "mean_difference": -0.04, "mean_absolute_difference_as_percent_of_the_mean_size": 46.2, "mean_absolute_difference_in_changes_between_members_as_percent_of_their_mean_size": 66.7}}}, {"quantity": "the desorption energy of the lowest adsorbed product found, in eV", "methods_and_checks": ["Plane-wave PAW DFT on slabs in the DFT code, with no zero-point terms. A learned potential proposed the structures, r²SCAN+rVV10 converged them, and any other method is a single point on those. This sort of step hasn't been checked against measurements. In a related check of 14 measured bonds of H, O, Cl and I atoms to metals, r²SCAN+rVV10 overbound by a mean 12% (28% in the four with a halogen), where RPBE erred by 5%. RPBE has no dispersion term, so can put a state that dispersion binds, as it does a large adsorbed molecule, far too high. The methods' agreement is therefore also counted without it."], "members": [{"member": "1", "note": "Its own record lists a doubt.", "r²SCAN+rVV10": 3.99, "rev-vdW-DF2": 3.55, "RPBE": 1.97}, {"member": "4", "note": "Its own record lists a doubt.", "r²SCAN+rVV10": 3.84, "rev-vdW-DF2": 3.43, "RPBE": 1.71}], "agreement": {"margin": 0.03, "all methods but RPBE": {"on_each_member's_sign": {"agree": 2, "disagree": 0}, "on_each_pair's_order": {"agree": 1, "disagree": 0}}, "all methods": {"on_each_member's_sign": {"agree": 2, "disagree": 0}, "on_each_pair's_order": {"agree": 1, "disagree": 0}}, "rev-vdW-DF2 against r²SCAN+rVV10": {"on_each_member's_sign": {"agree": 2, "disagree": 0}, "on_each_pair's_order": {"agree": 1, "disagree": 0}, "mean_difference": -0.425, "mean_absolute_difference_as_percent_of_the_mean_size": 10.9, "mean_absolute_difference_in_changes_between_members_as_percent_of_their_mean_size": 20.0}, "RPBE against r²SCAN+rVV10": {"on_each_member's_sign": {"agree": 2, "disagree": 0}, "on_each_pair's_order": {"agree": 1, "disagree": 0}, "mean_difference": -2.08, "mean_absolute_difference_as_percent_of_the_mean_size": 53.0, "mean_absolute_difference_in_changes_between_members_as_percent_of_their_mean_size": 73.3}}}, {"quantity": "the reaction energy, to the product in the gas, in eV", "methods_and_checks": ["Plane-wave PAW DFT on slabs in the DFT code, with no zero-point terms. A learned potential proposed the structures, r²SCAN+rVV10 converged them, and any other method is a single point on those. This sort of step hasn't been checked against measurements. In a related check of 14 measured bonds of H, O, Cl and I atoms to metals, r²SCAN+rVV10 overbound by a mean 12% (28% in the four with a halogen), where RPBE erred by 5%. RPBE has no dispersion term, so can put a state that dispersion binds, as it does a large adsorbed molecule, far too high. The methods' agreement is therefore also counted without it."], "members": [{"member": "1", "note": "Its own record lists a doubt.", "r²SCAN+rVV10": 3.89, "rev-vdW-DF2": 3.34, "RPBE": 1.68}, {"member": "4", "note": "Its own record lists a doubt.", "r²SCAN+rVV10": 3.29, "rev-vdW-DF2": 2.92, "RPBE": 1.27}], "agreement": {"margin": 0.03, "all methods but RPBE": {"on_each_member's_sign": {"agree": 2, "disagree": 0}, "on_each_pair's_order": {"agree": 1, "disagree": 0}}, "all methods": {"on_each_member's_sign": {"agree": 2, "disagree": 0}, "on_each_pair's_order": {"agree": 1, "disagree": 0}}, "rev-vdW-DF2 against r²SCAN+rVV10": {"on_each_member's_sign": {"agree": 2, "disagree": 0}, "on_each_pair's_order": {"agree": 1, "disagree": 0}, "mean_difference": -0.46, "mean_absolute_difference_as_percent_of_the_mean_size": 12.8, "mean_absolute_difference_in_changes_between_members_as_percent_of_their_mean_size": 30.0}, "RPBE against r²SCAN+rVV10": {"on_each_member's_sign": {"agree": 2, "disagree": 0}, "on_each_pair's_order": {"agree": 1, "disagree": 0}, "mean_difference": -2.12, "mean_absolute_difference_as_percent_of_the_mean_size": 58.9, "mean_absolute_difference_in_changes_between_members_as_percent_of_their_mean_size": 31.7}}}]}